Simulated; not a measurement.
{"defect": "interstitial H", "place": "1.6 Å into the amorphous SiO₂ from interface 2, β-Ga₂O₃(010) over amorphous SiO₂", "stack": "amorphous SiO₂ on β-Ga₂O₃(010)", "series": ["interstitial H in a stack of amorphous SiO₂ on β-Ga₂O₃(010), by its depth at interface 2, β-Ga₂O₃(010) over amorphous SiO₂"], "model": "The clean cell has 280 atoms and is 12.2 × 11.6 Å in the plane. It repeats 12 Å of β-Ga₂O₃ and 13 Å of amorphous SiO₂, with no vacuum. The periodic stack has 12 Å of β-Ga₂O₃(010), at its own lattice, and 13 Å of amorphous SiO₂, with two abrupt interfaces and no hydrogen. The glass was melted and quenched between the crystal's faces, with springs to keep the crystal whole, on the learned potential NEP89, and then annealed on the learned potential PET-MAD, while a restraint kept the layers from polarising along the normal. This one was chosen from 10 that r²SCAN relaxed, by their energies, gaps, built-in fields and odd coordinations. r²SCAN aged it by keeping whichever of 350 local disturbances lowered it, and relaxed its atoms and its period. In r²SCAN the clean stack has filled states on the interfaces' O up to 0.9 eV over the crystal's valence edge, which can take a hole from a defect. It is one model of many possible local structures.", "method": "Plane-wave PAW DFT in our DFT code, with waves that fade out about a cutoff of 510 eV and end at 561, the one k-point (¼, ¼, ¼) and 0.01 eV of Gaussian smearing. The meta-GGA r²SCAN and the screened hybrid HSE06 each relaxed all the atoms, at a fixed lattice. The learned potential PET-MAD, which knows no charge, relaxed 70 starts near this site and proposed 27 forms. Rough neutral single points, and then the relaxed states' orbitals, suggested which charges could be stable with the Fermi level between about 0.0 and 5.8 eV on HSE06's scale below. No charge past ±4 was tried, nor past ±2 in a cell that differs from the clean one only by an O atom or an added H. r²SCAN relaxed the likeliest forms, and some that were built by rule, with the charge +1, 0 or −1. In each charge that it held, it also relaxed any new form among the lowest two that another learned potential found from those forms and 32 or more distortions. That search had two rounds, whose starts and forms are counted together, repeats included. The second had more and other distortions, and handed up to twice as many forms to r²SCAN. HSE06 relaxed the lowest of them and further starts, with the charge +1, 0 or −1. Each charge's lowest state was then solved again, in every functional, with a free spin and a search for lower electronic states. A charge counts only if it stays at the defect. Its periodic images are removed by this study's own solution of Komsa and Pasquarello's model, with a Gaussian charge and a fitted dipole between layers of calculated permittivity, lined up at the far atoms. As a check, HSE06 relaxed each state again in a cell of twice the area, without that search. A layer's band edges are calculated apart, in the same functional on a k-mesh, and lined up by the potential at its inner atoms. They are the bulk material's, and lack a thin layer's confinement, though a monolayer's are those of the lone sheet. A crystal's have r²SCAN's shift from spin–orbit coupling, which nothing else has, and a glass's lie in the tails of its bands. No energy has vibrations or temperature.", "known_errors": "Against 10 measured levels of dangling bonds at Si and SiC under SiO₂, HSE06 was 0.58 eV off on average (28% of the gap). That failed our check, as it did no better between like cases than predicting no change. On Si its +1/0 levels were on average 0.31 eV too low (28%), and its 0/−1 levels 0.13 eV too high (12%). On SiC those of a C adatom over a second-layer C, which may not be the measured centre, were 2.01 eV too high (62%). Against 46 measured levels of main-group defects in bulk crystals, placed in the middle of such stacks' channels, HSE06 gave a value for 43, and was 0.13 eV off on average (7% of the gap). That missed our marks, but beat predicting no change between like cases. Against 24 measured levels of transition metals placed likewise, HSE06 was 0.18 eV off on average (13% of the gap). That passed our check. Against 9 measured levels in insulators, which are less surely assigned, HSE06 gave a value for 7, and was 0.54 eV off on average (8% of the insulator's calculated gap), mostly too low. That missed our marks, but beat predicting no change between like cases. Against 36 measured valence offsets at insulators, HSE06 was 0.73 eV off on average (36% of their size), mostly too low. That missed our marks, but beat predicting no change between like cases. HSE06's isotropic hyperfine couplings were a median of 22% from 9 measured ones. That missed our marks, but beat predicting no change between like cases. This stack's HSE06 barrier for holes from β-Ga₂O₃ into amorphous SiO₂, as a mean over its interfaces, is 0.86 eV (86%) under the median of 3 laboratories' measurements, which span 0.8 eV. A 4×4 k-mesh moved r²SCAN's formation energies of seven defects by up to 0.03 eV (about 1%) in a stack on Si that is 12 Å wide, and a Si vacancy's by 0.18 eV (about 5%) in one of 11 Å. The search for forms had one round unless the method says two, and it can miss a lower one, above all in a glass. After one round, a harder search put some charge over 0.1 eV lower in r²SCAN in 18 of 70 random defects, by 0.55 eV on average (19% of those formation energies) and up to 1.3. After two, a third round did so in 8 of 50 others, by 0.47 eV on average (23% of those formation energies) and up to 1.0. A state with fewer than two unpaired electrons had our DFT code's light search for lower electronic states, and its standard one lowered none of 180 such states. In 139 defects, VASP's r²SCAN levels on the same structures differed by 0.02 eV on average (0.8% of the first layer's HSE06 gap).", "notes": ["In HSE06's charge 0 the H is no atom or hydride, but still a proton on an anion, and each electron beyond charge +1 lies on the stack's own atoms beside it.", "The defect may have further levels in its own layer's wider gap, since a charge whose orbital lies in the bands of β-Ga₂O₃ can't be kept on it here.", "In charge −1 it lies 0.5 Å into the amorphous SiO₂ from interface 2, β-Ga₂O₃(010) over amorphous SiO₂.", "In HSE06 the valence band of amorphous SiO₂ reaches into the gap of β-Ga₂O₃, to 0.20 eV, so a level or a Fermi level under that lies in that band.", "At a level outside the gap of β-Ga₂O₃, one of the two charges would in time give its carrier to those bands. It stays at the defect here, since this thin cell's gap is wider or its own atoms hold it."], "conventions": "Edges, levels and orbitals count from each functional's own valence edge of β-Ga₂O₃, where that layer comes nearest to the defect. A formation energy has the Fermi level there, and exchanges atoms with H₂ molecules. Atoms keep their numbers in the clean stack. The near atoms' places count from the defect's centre, with z across the layers. Each is at its periodic image nearest that, so a bond may cross the cell's edge. An IAO charge is an atom's charge in our DFT code's intrinsic atomic orbitals. A distortion includes any shift of whole layers against each other, which so small a cell can exaggerate.", "band_edges_eV": {"HSE06": {"β-Ga₂O₃": {"valence": 0.0, "conduction": 4.19}, "amorphous SiO₂": {"valence": 0.2, "conduction": 7.67}}, "HISS": {"β-Ga₂O₃": {"valence": 0.0, "conduction": 5.35}, "amorphous SiO₂": {"valence": 0.2, "conduction": 8.75}}, "TASK": {"β-Ga₂O₃": {"valence": 0.0, "conduction": 4.22}, "amorphous SiO₂": {"valence": 0.15, "conduction": 8.65}}, "r²SCAN": {"β-Ga₂O₃": {"valence": 0.0, "conduction": 3.02}, "amorphous SiO₂": {"valence": 0.17, "conduction": 6.54}}, "G₀W₀ from HSE06, in the bulk crystal, on HSE06's scale, with no like correction to the defect's levels": {"known_error": "G₀W₀'s edges aren't shown to be better than the hybrids'. It has no vertex terms or vibrations, its gap of Si is 1.41 eV, or 26% over the 1.12 measured at room temperature, and a start from r²SCAN made seven crystals' gaps 6 to 15% narrower.", "β-Ga₂O₃": {"valence": -1.09, "conduction": 4.38}}}, "lowest held charges as the Fermi level rises through the gap of β-Ga₂O₃": {"HSE06": ["+1", "−1"], "HISS": ["+1", "−1"], "TASK": ["+1", "−1"], "r²SCAN": ["+1", "−1"]}, "charge_transition_levels": [{"charges": "+1/0", "eV": {"HSE06": 4.4, "HISS": 5.24, "TASK": 3.6, "r²SCAN": 3.42}, "against β-Ga₂O₃": {"over the conduction edge": ["HSE06", "r²SCAN"], "in the gap": ["HISS", "TASK"]}, "in_HSE06": {"both_charges_can_be_the_lowest": false, "mass_weighted_distortion_angstrom_root_u": 6.0, "note": "The two charges differ in their bonds, so the distortion and any relaxation energy include that rebonding, which may have a barrier.", "from the edges of β-Ga₂O₃, eV": {"over_valence": 4.4, "under_conduction": -0.21}, "from the edges of amorphous SiO₂, eV": {"over_valence": 4.2, "under_conduction": 3.27}, "at the fixed atoms of charge 0": {"vertical_level_eV": 2.47, "relaxation_energy_eV": 1.93}, "eV in a cell of twice the area": 4.42}}, {"charges": "+1/−1", "eV": {"HSE06": 3.78, "HISS": 4.43, "TASK": 3.05, "r²SCAN": 2.8}, "against β-Ga₂O₃": {"in the gap": ["HSE06", "HISS", "TASK", "r²SCAN"]}, "in_HSE06": {"both_charges_can_be_the_lowest": true, "mass_weighted_distortion_angstrom_root_u": 8.9, "note": "The two charges differ in their bonds, so the distortion and any relaxation energy include that rebonding, which may have a barrier.", "from the edges of β-Ga₂O₃, eV": {"over_valence": 3.78, "under_conduction": 0.42}, "from the edges of amorphous SiO₂, eV": {"over_valence": 3.58, "under_conduction": 3.9}, "eV in a cell of twice the area": 3.8}}, {"charges": "0/−1", "eV": {"HSE06": 3.15, "HISS": 3.63, "TASK": 2.49, "r²SCAN": 2.19}, "against β-Ga₂O₃": {"in the gap": ["HSE06", "HISS", "TASK", "r²SCAN"]}, "in_HSE06": {"both_charges_can_be_the_lowest": false, "mass_weighted_distortion_angstrom_root_u": 10.3, "note": "The two charges differ in their bonds, so the distortion and any relaxation energy include that rebonding, which may have a barrier.", "from the edges of β-Ga₂O₃, eV": {"over_valence": 3.15, "under_conduction": 1.04}, "from the edges of amorphous SiO₂, eV": {"over_valence": 2.95, "under_conduction": 4.52}, "at the fixed atoms of charge 0": {"vertical_level_eV": 5.08, "relaxation_energy_eV": 1.93}, "eV in a cell of twice the area": 3.19}}], "U = E(q+1) + E(q−1) − 2E(q), in eV, by q": {"0": {"HSE06": -1.25, "HISS": -1.61, "TASK": -1.12, "r²SCAN": -1.24}}, "agreement_of_the_functionals": {"formation_energies_of_one_sign": "3 of 3"}, "run_times": ["r²SCAN relaxation in our DFT code, 32 runs (280 to 281 atoms): 73 to 1,250 s each on 16 vCPUs (AMD EPYC, Intel Xeon, Intel Xeon 6975P-C, Intel Xeon Platinum 8259CL).", "search of the defect's forms with the learned potential PET-MAD, 2 runs (281 atoms): 400 to 538 s each on 16 vCPUs (AMD EPYC).", "r²SCAN single point with a search for lower states in our DFT code, 5 runs (280 to 281 atoms): 136 to 401 s each on 16 vCPUs (AMD EPYC).", "r²SCAN rough single points on the proposed forms in our DFT code, 8 runs (281 atoms): 45 to 323 s each on 16 vCPUs (AMD EPYC, Intel Xeon).", "relaxations with a learned potential, and not DFT, 6 runs (281 atoms): 7 to 22 s each on one shared H100.", "HSE06 relaxation in our DFT code, 4 runs (280 to 281 atoms): 374 to 963 s each on 16 vCPUs (AMD EPYC, Intel Xeon).", "HSE06 single point with a search for lower states in our DFT code (280 atoms): 974 s on 32 vCPUs (Intel Xeon).", "HSE06 relaxation in our DFT code, 2 runs (281 atoms): 430 to 677 s each on 32 vCPUs (AMD EPYC).", "HSE06 single point with a search for lower states in our DFT code, 5 runs (281 atoms): 41 to 75 s each on one H100.", "HISS single point with a search for lower states in our DFT code, 3 runs (281 atoms): 54 to 73 s each on one H100.", "HISS single point with a search for lower states in our DFT code (280 atoms): 731 s on 32 vCPUs (AMD EPYC).", "TASK single point with a search for lower states in our DFT code, 3 runs (281 atoms): 13 to 17 s each on one H100.", "TASK single point with a search for lower states in our DFT code (280 atoms): 152 s on 16 vCPUs (AMD EPYC).", "r²SCAN relaxation in our DFT code (280 atoms): 14 s on one H100.", "HSE06 relaxation in our DFT code, 4 runs (560 to 561 atoms): 33 to 113 s each on one H100."]}